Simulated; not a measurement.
{"material": "amorphous Sb₂₄S₅₉Te₁₇", "family": "selector and phase-change alloys", "design": {"base": "S", "second": "Sb", "second_percent": 24, "third": "Te", "third_percent": 17, "fourth": null, "fourth_percent": 0}, "nominal_atomic_percent": {"S": 59.0, "Sb": 24.0, "Te": 17.0}, "method": "One cell of this glass. A learned potential (a NEP) made a melt of about 100 atoms at 1400 K. The DFT code then cooled it on r²SCAN+rVV10's own forces, from 1200 to 300 K at 14 K/ps under 0.3 GPa, at Γ, with large-core PAW datasets, a cutoff of 300 eV, a smearing of 0.15 eV, steps of 7 fs and a loose convergence of the electrons. It then relaxed the atoms and the volume at 0 K, with its usual datasets. One cell's values scatter about the glass's. The load was chosen to bring six trial glasses near their measured densities when a learned potential cooled them. So fast a quench leaves more disorder than a real glass has, and the composition may really crystallise or unmix. The DFT code calculated the cells in r²SCAN+rVV10 at Γ, without spin. A cell counts as relaxed if no force is over 0.15 eV/Å. A learned potential proposes how the ions follow a strain or a field, and directions in which it slides are pinned. That can leave one cell's modulus a fifth too high. The moduli are Voigt's averages, an upper bound. Neighbours are counted within 0.4 Å of the sum of their covalent radii but not across four-membered rings, and their means are over the atoms. The mean bond length averages each kind of bond's median. The formation energy is from the elements' crystals, in the same build and at the same cutoff but on their own k-meshes, with no correction. The electrons' responses are plain r²SCAN's. ε∞ and the Born charges are by perturbation theory, on a shifted 2×2×2 mesh. The spectrum is the DFT code's, of independent electrons on a 2×2×2 mesh, with the empty bands raised by HSE06's shift. Tauc's line is fitted where α is 100,000 to 400,000 per cm. The index is at 1550 nm, from that spectrum alone. The index leaves out the defects' absorption, below the Tauc gap or under 0.25 eV in r²SCAN. From that cut up to the foot of the range of Tauc's fit, or to 0.2 eV above the cut if that is higher, ε₂ is capped by a curve of Tauc's form, (1 − cut/E)², which is scaled to meet the spectrum there, so that ε₂ falls to zero with no step. That shape is a choice. The cut, and the share of ε₂ that the cap keeps, are the whole glass's. A nearly gapless cell's index can be a fifth from the others'. In plain r²SCAN this cell's gap is 1.28 eV at Γ, but 1.15 eV on the spectrum's mesh, so a gap at Γ overstates its band gap.", "check_against_measurements": "None of these values has been checked against measurements.", "atoms_in_the_cell": {"S": 59, "Sb": 24, "Te": 17}, "density_g_per_cm3": 3.96, "youngs_modulus_gpa": null, "mean_coordination": 2.3, "mean_bond_length_angstrom": 2.463, "formation_energy_ev_per_atom": -0.065, "static_dielectric_constant": 15.409, "refractive_index": 2.86, "tauc_gap_ev": null, "bulk_modulus_gpa": null, "shear_modulus_gpa": null, "electronic_dielectric_constant": 8.261, "hse06_gap_between_levels_at_gamma_ev": 1.708, "failures": [], "structure_relaxed_by_dft": {"cubic_cell_side_angstrom": 14.307, "positions_angstrom": {"S": [[14.306, 6.994, 2.915], [12.926, 11.052, 0.337], [9.126, 5.737, 1.267], [1.649, 11.889, 6.523], [8.684, 3.416, 3.876], [6.375, 0.328, 2.832], [7.348, 1.559, 11.76], [5.567, 11.846, 9.582], [4.135, 10.369, 4.518], [3.89, 6.648, 10.966], [4.973, 13.438, 3.805], [13.795, 3.403, 7.021], [7.709, 6.951, 2.205], [6.501, 8.96, 11.896], [9.478, 6.531, 8.448], [10.858, 3.029, 1.134], [12.99, 7.193, 9.56], [9.989, 14.114, 14.183], [13.309, 10.291, 2.192], [12.101, 6.761, 6.025], [5.104, 13.686, 5.851], [12.547, 3.937, 3.86], [9.444, 1.48, 8.724], [11.227, 13.339, 7.281], [4.921, 3.561, 3.686], [5.38, 9.706, 3.021], [2.276, 12.127, 12.198], [13.795, 11.125, 9.519], [6.104, 3.555, 9.089], [6.91, 5.678, 6.081], [10.521, 5.581, 11.937], [9.829, 9.808, 3.734], [4.663, 6.579, 1.245], [12.088, 7.733, 14.282], [11.842, 13.942, 10.648], [4.147, 1.065, 6.492], [2.684, 3.757, 0.858], [9.802, 2.588, 7.01], [10.174, 0.569, 3.716], [1.112, 1.354, 12.685], [2.502, 2.818, 8.924], [10.644, 12.968, 3.115], [4.468, 0.035, 13.379], [12.842, 10.638, 5.613], [1.475, 8.542, 0.01], [9.833, 12.01, 6.587], [6.076, 3.024, 0.376], [7.111, 5.548, 12.486], [2.903, 13.114, 13.879], [4.579, 10.546, 1.301], [7.972, 12.867, 6.594], [0.174, 5.424, 12.392], [7.622, 9.43, 8.181], [3.507, 5.636, 6.84], [14.185, 0.241, 8.045], [11.933, 2.513, 12.085], [12.882, 13.271, 12.296], [10.995, 10.537, 11.729], [10.121, 8.934, 10.771]], "Sb": [[8.88, 1.857, 1.924], [4.496, 1.914, 1.896], [8.098, 1.656, 5.43], [9.055, 6.948, 13.374], [11.424, 11.814, 9.402], [0.772, 13.809, 11.097], [8.339, 3.178, 10.187], [11.7, 5.568, 8.172], [8.857, 13.888, 11.992], [0.17, 10.101, 7.367], [2.054, 10.388, 1.522], [12.278, 4.657, 13.333], [0.042, 2.521, 9.228], [3.403, 1.972, 12.172], [4.558, 4.828, 13.842], [13.71, 9.241, 13.123], [8.435, 11.746, 3.078], [3.378, 5.32, 2.914], [7.612, 10.586, 10.406], [12.133, 8.064, 2.391], [6.366, 6.951, 10.555], [12.011, 1.194, 14.155], [14.006, 5.588, 4.977], [10.002, 8.925, 8.192]], "Te": [[8.646, 10.658, 0.51], [7.093, 13.56, 8.8], [4.974, 6.802, 5.251], [1.86, 7.359, 7.222], [3.482, 9.398, 8.312], [3.522, 0.736, 9.652], [2.198, 8.943, 3.956], [5.792, 3.382, 6.676], [0.206, 0.824, 2.237], [14.288, 12.502, 4.858], [3.018, 8.862, 10.973], [13.639, 1.103, 5.908], [1.834, 0.871, 4.527], [6.94, 12.283, 13.43], [8.536, 7.818, 4.278], [0.571, 5.782, 10.041], [14.277, 3.559, 2.172]]}}, "notes_on_the_results": {"why_null": "Values of tauc_gap_ev that aren't known to be sound are left out. Values of youngs_modulus_gpa, bulk_modulus_gpa and shear_modulus_gpa that aren't known to be sound are left out."}, "run_times": ["melt and quench on a learned NEP in LAMMPS, and an anneal on PET-MAD-S 1.6, of which only 4 hot melts are used here, 6 runs (100 atoms): 1,115 to 1,406 s each on 4 vCPUs (AMD EPYC).", "r²SCAN+rVV10 dynamics in the DFT code, for one of a quench's four stages, 16 runs (100 atoms): 239 to 351 s each on one H100.", "r²SCAN+rVV10 relaxation, 4 runs (100 atoms): 110 to 190 s each on 8 vCPUs (AMD EPYC, Intel Xeon).", "r²SCAN optical spectrum and HSE06 levels in the DFT code, 4 runs (100 atoms): 92 to 191 s each on 16 vCPUs (AMD EPYC, Intel Xeon).", "r²SCAN+rVV10 elastic constants in the DFT code, with the ions' moves proposed by the learned potential PET-MAD-S 1.6, 4 runs (100 atoms): 154 to 348 s each on 16 vCPUs (AMD EPYC, Intel Xeon).", "r²SCAN response to a field in the DFT code, 4 runs (100 atoms): 17 to 26 s each on one H100.", "r²SCAN+rVV10 force constants in the DFT code, along moves proposed by the learned potential PET-MAD-S 1.6, 4 runs (100 atoms): 117 to 207 s each on 16 vCPUs (AMD EPYC, Intel Xeon)."]}